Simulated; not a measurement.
{"formula": "LaMnO3", "space_group": "R-3c", "property": "magnetocrystalline anisotropy and orbital moments", "method": {"name": "r²SCAN with spin–orbit coupling, by second variation with a local stand-in for r²SCAN's exchange–correlation kernel in the spins' response", "program": "dft", "known_error": "On 20 ferromagnetic metals in our tests, given their measured structures and orders, it had the measured easy direction for 15 and the anisotropy constant within a factor of two for 10, but another order can reverse its sign."}, "notes": ["These values belong to the calculated collinear order, which may well not be the real one, and another order would have others.", "The finest k-mesh has 2,744 points, with 76 empty bands and a smearing of 0.1 eV.", "The remaining notes are on the crystal's structure and ground state.", "r²SCAN+U can choose the wrong magnetic order, or give one to a crystal that really has none."], "caution": "The crystal's structure or ground state is in some doubt; see the notes after the results.", "values": {"anisotropy_constant_MJ_per_m3": null}, "structure": {"cell": {"a": 5.585, "c": 13.406}, "sites": [["La", "6a", 0, 0, 0.25], ["Mn", "6b", 0, 0, 0], ["O", "18e", 0.4345, 0, 0.25]], "relaxed_in": "r²SCAN+U (U = 1.7 eV on Mn)", "starting_structure": "a calculated one from the Open Quantum Materials Database"}, "ground_state": {"method": "r²SCAN+U", "program": "dft", "energy_above_hull_meV_per_atom": 0, "magnetic_order": "ferromagnetic", "kind_of_order_is_decided_in_this_method": false}, "notes_on_the_results": {"notes": ["None of the figures below is given as a value, since it is an oxide or a halide that comes out as a metal, which is often false and then spoils the anisotropy.", "Spin–orbit coupling is added to the collinear state by second variation. In r²SCAN the spin moments within atomic spheres are Mn 3.41, O 0.04 μB. This calculation leaves out the U, so its moments and gap differ from the ground state's. The net spin moment gives μ₀M = 0.77 T.", "The easy axis comes out as c. Spins at right angles to it, along a, cost 0.0213 meV per magnetic atom more, so K = 0.057 MJ/m³, to within about 0.002 from the k-points and their smearing.", "Orbital moments within atomic spheres, in second variation, with the spins along c and then along a, and positive where parallel to the atom's spin: Mn −0.012 and −0.010 μB.", "The remaining notes are on the crystal's structure and ground state.", "The Mn ions lie on a symmetry axis and, by a rough count from the net moment, may have their d level partly filled, and no run started from a Jahn–Teller distortion that alternates from ion to ion. So r²SCAN+U could have missed a gap that needs such a distortion, or an order of the orbitals or charges.", "The crystal comes out as a metal with its U, which suits insulators: a U favours moments, and an order of charges or orbitals that would open a gap can be missed."]}, "run_times": {"this_property": ["r²SCAN single point with force-theorem magnetic anisotropy, 2 runs (10 atoms, 7×7×7 k-mesh, spin-polarised): 22 s and 66 s (14×14×14 k-mesh for the non-self-consistent bands) on 16 vCPUs (AMD EPYC).", "pymatgen, Ewald sums of magnetic dipoles: 1 s on 4 vCPUs (AMD EPYC).", "Together these used 24 vCPU-minutes."]}}